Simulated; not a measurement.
{"formula": "Sc3AgC", "space_group": "Imma", "property": "electric field gradients and quadrupole couplings", "method": {"name": "r²SCAN", "program": "dft", "known_error": "In our tests on 74 crystals, 83 quadrupole couplings of various elements lay typically 10% from the measured ones, and within 25% four times in five, though small ones can be far off."}, "notes": ["The gradients are for atoms at rest. Vzz is the tensor's principal value of largest size. A coupling is the size of eQVzz/h, for the isotope's tabulated quadrupole moment Q (Stone, IAEA, INDC(NDS)-0833, 2021). A site's number counts its element's sites in the structure's order."], "caution": "Some of these results are doubtful; see the notes after them.", "structure": {"cell": {"a": 6.441, "b": 8.884, "c": 6.371}, "sites": [["Sc", "4e", 0, 0.25, 0.0696], ["Sc", "8g", 0.25, 0.536, 0.25], ["Ag", "4e", 0, 0.25, 0.5063], ["C", "4a", 0, 0, 0]], "relaxed_in": "r²SCAN", "starting_structure": "a calculated one from the Open Quantum Materials Database"}, "values": {"sites": {"Sc1": {"Vzz_1e21_V_per_m2": -9.3, "asymmetry": 0.05, "Vzz_axis": "along b (towards a neighbouring C)", "isotope": "45Sc", "quadrupole_coupling_size_MHz": 49.5, "highest_NQR_line_MHz": 10.6}, "Sc2": {"Vzz_1e21_V_per_m2": -9.48, "asymmetry": 0.11, "Vzz_axis": "towards a neighbouring C", "isotope": "45Sc", "quadrupole_coupling_size_MHz": 50.4, "highest_NQR_line_MHz": 10.8}, "Ag": {"Vzz_1e21_V_per_m2": -6.17, "asymmetry": 0.12}, "C": {"Vzz_1e21_V_per_m2": -0.21, "asymmetry": 0.01}}}, "ground_state": {"method": "r²SCAN", "program": "dft", "energy_above_hull_meV_per_atom": 0, "magnetic_order": "none"}, "notes_on_the_results": {"notes": ["At Ag and C, a coarser mesh of k-points may change the gradient by up to a quarter, or by 0.04 × 10²¹ V/m² where it is small."]}, "run_times": {"this_property": ["r²SCAN single point with electric field gradients, 2 runs (10 atoms): 12 s (10×10×10 k-mesh) and 19 s (13×13×13 k-mesh) on 16 vCPUs (AMD EPYC)."]}}